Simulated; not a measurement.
{"formula": "NaLi2I2Br", "space_group": "Cmc2_1", "property": "band gap", "method": {"name": "HSE06, without phonons or spin–orbit coupling, but for the values that name the coupling", "program": "dft"}, "notes": ["The change that spin–orbit coupling makes to the gap is from HSE06 made self-consistent with it."], "values": {"band_gap_eV": 5.16, "gap_type": "direct", "valence_top_at": "Γ", "conduction_bottom_at": "Γ", "least_direct_gap_eV": 5.16, "band_gap_with_spin_orbit_eV": 4.84, "least_direct_gap_with_spin_orbit_eV": 4.84}, "structure": {"cell": {"a": 13.274, "b": 7.938, "c": 7.418}, "sites": [["Na", "4a", 0, 0.1539, 0], ["Li", "8b", 0.1604, 0.3288, 0.4668], ["I", "8b", 0.1758, 0.3471, 0.8371], ["Br", "4a", 0, 0.1831, 0.3789]], "relaxed_in": "r²SCAN+rVV10", "starting_structure": "a calculated one from the Alexandria database"}, "ground_state": {"method": "r²SCAN+rVV10", "program": "dft", "energy_above_hull_meV_per_atom": 50, "band_gap_eV": 4.65, "band_gap_with_spin_orbit_eV": 4.36, "magnetic_order": "none"}, "notes_on_the_results": {"on_the_method": {"known_error": "In our tests on ten ionic halides to which it gave 4 to 6 eV, HSE06 was 1.1 to 2.6 eV narrower than the measured band gap."}}, "run_times": {"this_property": ["HSE06 single point with band energies, 2 runs (12 atoms, 3×3×3 k-mesh): 14 s (bands at 1 k-point) and 18 s (bands at 5 k-points) on 16 vCPUs (Intel Xeon).", "HSE06+SOC single point with band energies (12 atoms, 3×3×3 k-mesh, bands at 1 k-point): 76 s on 32 vCPUs (Intel Xeon).", "Together these used 49 vCPU-minutes."]}}